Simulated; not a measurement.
{"formula": "Yb3Pt4", "space_group": "R-3", "property": "a calculation that gave no result", "of": {"calculation": "a metal's optical spectrum", "settings": {"wavelength": 633, "thickness": 10, "windows": true}}, "method": {"name": "a metal's optical spectrum, for the crystal as relaxed in r²SCAN", "program": "dft"}, "notes": ["The remaining notes are on the crystal's structure and ground state.", "r²SCAN binds trivalent Yb too weakly, by about 0.6 eV for each Yb atom beyond its usual error, and divalent YbCl₂ by 0.4, in our tests against measurement. It also puts Yb's filled 4f levels too high, which narrows the gap of a compound of divalent Yb or closes it.", "r²SCAN can give a metal moments that are too large, or that the real one lacks, and can choose the wrong order."], "caution": "The crystal's structure or ground state is in some doubt; see the notes after the results.", "structure": {"cell": {"a": 13.082, "c": 5.644}, "sites": [["Yb", "18f", 0.0443, 0.2107, 0.2362], ["Pt", "3a", 0, 0, 0], ["Pt", "3b", 0, 0, 0.5], ["Pt", "18f", 0.0543, 0.274, 0.719]], "relaxed_in": "r²SCAN", "starting_structure": "a measured one from the Crystallography Open Database"}, "ground_state": {"method": "r²SCAN", "program": "dft", "energy_above_hull_meV_per_atom": 65, "magnetic_order": "antiferromagnetic", "kind_of_order_is_decided_in_this_method": false}, "notes_on_the_results": {"notes": ["It was stopped before it finished.", "The remaining notes are on the crystal's structure and ground state.", "The magnetic order is undecided, since the lowest states are too close to rank with confidence."]}, "run_times": {"this_calculation": ["r²SCAN single point with independent-particle optics, with its SCF unconverged, 2 runs (28 atoms, 160 k-points, 300 empty bands, spin-polarised): 66 to 83 min each on 32 vCPUs (Intel Xeon).", "r²SCAN single point with independent-particle optics, out of memory (28 atoms, 160 k-points, 300 empty bands, spin-polarised): 3 s on 32 vCPUs (Intel Xeon).", "Together these used 80 vCPU-hours."]}}